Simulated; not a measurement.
{"material": "amorphous Ge₆S₅₇Se₃₇", "nominal_atomic_percent": {"Ge": 6.0, "S": 57.0, "Se": 37.0}, "how_its_cells_were_made": "A learned potential (a NEP) cooled 6 melts of about 100 atoms (starting temperature 1200 K) at 0.7 K/ps, under 0.3 GPa, and another, PET-MAD, annealed them. VASP, in r²SCAN+rVV10 without spin, then relaxed each glass's atoms and volume at 0 K. The melts were cooled under a load, which was chosen to bring six trial glasses near their measured densities. So fast a quench leaves more disorder than a real glass has, and the composition may really crystallise or unmix.", "cell": "Number 3 of 6. One cell's values scatter about the glass's.", "atoms_in_the_cell": {"Ge": 6, "S": 57, "Se": 37}, "structure": {"method": "A learned potential's quench, last relaxed in r²SCAN+rVV10 by our DFT code.", "cubic_cell_side_angstrom": 14.14, "positions_angstrom": {"Ge": [[3.24, 12.45, 8.04], [4.32, 9.68, 8.29], [10.24, 10.96, 6.6], [10.51, 0.23, 7.65], [9.7, 2.58, 5.25], [9.9, 13.07, 1.81]], "S": [[8.07, 9.98, 2.05], [4.89, 14.04, 10.5], [0.22, 13.58, 1.89], [2.96, 0.74, 5.71], [3.01, 13.67, 4.12], [4.56, 0.1, 8.53], [8.77, 0.96, 6.44], [1.94, 12.32, 13.31], [9.93, 2.2, 3.01], [8.31, 12.93, 3.44], [13.53, 5.99, 5.78], [1.66, 1.17, 10.08], [5.86, 4.73, 11.62], [14.09, 3.07, 0.47], [11.53, 6.1, 5.57], [10.95, 6.78, 0.36], [1.37, 5.64, 12.94], [5.51, 5.15, 9.65], [9.09, 5.99, 8.03], [3.16, 5.48, 13.95], [1.65, 9.59, 4.54], [8.73, 7.09, 3.36], [12.15, 12.23, 13.9], [0.34, 10.97, 7.33], [4.9, 13.13, 13.84], [0.85, 4.35, 9.3], [1.06, 12.85, 7.48], [4.34, 3.61, 8.88], [11.75, 7.32, 12.66], [6.03, 8.79, 4.5], [7.8, 12.84, 12.11], [4.64, 2.12, 5.47], [10.44, 9.39, 8.25], [0.48, 13.61, 12.75], [9.19, 3.92, 2.1], [12.79, 0.65, 2.56], [12.06, 1.83, 7.8], [8.25, 4.32, 5.22], [12.18, 3.7, 0.71], [8.08, 11.63, 6.72], [4.53, 7.66, 5.39], [11.39, 4.38, 10.76], [4.89, 11.1, 14.12], [12.32, 5.71, 1.4], [11.22, 13.74, 12.92], [3.37, 8.53, 1.66], [3.39, 7.63, 8.17], [7.18, 8.66, 0.92], [3.24, 10.99, 9.74], [14.03, 8.95, 3.84], [10.16, 0.61, 0.28], [11.43, 13.55, 3.45], [7.17, 6.83, 2.24], [6.01, 1.14, 4.4], [5.95, 3.35, 1.58], [7.82, 3.29, 0.73], [11.66, 12.66, 6.84]], "Se": [[5.52, 10.21, 12.17], [12.07, 2.36, 5.66], [8.72, 1.83, 10.38], [0.71, 3.56, 12.57], [12.05, 11.27, 10.36], [4.7, 5.5, 5.12], [10.95, 5.02, 7.55], [0.16, 4.41, 4.36], [2.05, 8.7, 13.81], [10.18, 2.88, 11.88], [0.29, 13.48, 10.56], [7.55, 4.48, 7.27], [12.36, 8.56, 7.81], [0.74, 10.49, 14.12], [10.4, 11.11, 0.57], [6.65, 11.67, 2.83], [3.6, 5.04, 3.06], [7.92, 8.21, 5.34], [2.46, 7.34, 10.18], [13.7, 10.13, 9.44], [4.87, 6.32, 12.82], [6.56, 9.06, 8.83], [7.59, 11.19, 8.83], [7.82, 10.65, 12.39], [0.39, 6.53, 9.47], [1.47, 5.93, 3.08], [10.49, 6.37, 11.13], [12.77, 10.82, 3.73], [10.7, 9.98, 4.46], [9.75, 13.92, 9.83], [2.02, 0.55, 2.35], [7.07, 13.72, 13.99], [5.39, 1.32, 2.24], [3.25, 1.24, 11.48], [2.95, 10.3, 2.78], [4.31, 11.11, 6.4], [2.51, 4.27, 7.83]]}}, "density": {"method": "The volume that VASP's r²SCAN+rVV10 gave after the learned potential's quench.", "known_error": "It was about 4% under the measured density in 32 chalcogenide glasses and films.", "g_per_cm3": 3.05}, "thermal_conductivity": {"method": "Calculated by the harmonic theory of Allen and Feldman, in r²SCAN+rVV10 without spin, by our plane-wave PAW DFT code. That relaxed the cell's atoms again at its volume, to 0.003 eV/Å, and found its force constants by perturbation theory, at 300 eV and Γ. They were interpolated to 4×4×4 wavevectors, with the long-ranged forces of the Born charges. A mode's diffusivity sums its couplings to the others by the heat flux, and we gave that sum's delta function a Gaussian's standard deviation of 0.52 meV, which is four spacings of the lower half of the modes. The modes have Bose–Einstein statistics, and the structure is frozen at every temperature. Anharmonicity, the long free paths of sound waves, any electrons' heat and a film's interfaces are left out.", "known_error": "It usually reads low, and it failed its check on changes. For about 35 chalcogenide glasses and films at room temperature, it gave a median of about 0.75 of the measured value, and 0.6 to 1.15 for eight in ten. Most bulk selenides read about 0.7, as did Ge₂Sb₂Te₅, the best-measured film, while one laboratory's films and two Te-rich glasses mostly read high. It followed the changes among bulk Ge–Ga–Se glasses, but among like tellurides it did worse than assuming none. Other temperatures are unchecked, and many such glasses soften or crystallise below 600 K.", "at_300_k_w_per_m_k": 0.124, "along_x_y_and_z_at_300_k_w_per_m_k": [0.139, 0.114, 0.119], "by_temperature_w_per_m_k": {"100 K": 0.113, "150 K": 0.119, "200 K": 0.122, "250 K": 0.123, "300 K": 0.124, "400 K": 0.125, "500 K": 0.125, "600 K": 0.126}}, "dielectric_response": {"method": "Perturbation theory in r²SCAN+rVV10 by our DFT code, on one shifted k-point, with the ions' part from the harmonic modes at Γ. One soft mode can dominate that part in a cell.", "known_error": "These weren't checked against measurements, and defect levels in a quenched cell's gap can inflate them. In 99 chalcogenide cells the electronic constant was a median 6% above that of a method in VASP, and the static one 9%.", "electronic_dielectric_constant": 5.58, "static_dielectric_constant": 6.36, "mean_born_charges_e": {"Ge": 2.4, "S": -0.28, "Se": 0.04}}, "run_times": ["r²SCAN+rVV10 relaxation, perturbation theory with a field and Allen–Feldman sums in our DFT code (100 atoms): 835 s on 16 vCPUs (AMD EPYC)."]}